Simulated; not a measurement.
{"formula": "CaNb2Ru3", "space_group": "P4/mmm", "property": "orbital make-up of the electronic states", "method": {"name": "r²SCAN, with Löwdin's projections of the states", "program": "our DFT code", "known_error": "In our tests on 61 crystals, our DFT code and VASP agreed within 0.05 eV on a centre and 1 point on a share nine times in ten, but another choice of orbitals often changes a share by 10 to 60% of itself, and typically moves a centre by 0.1 eV, or by 0.3 for an early metal's d and 0.7 for a metal's p."}, "notes": ["Our DFT code projects the states on free atoms' orbitals, made orthogonal by Löwdin's method, and our own script averages over energy, so counts and shares are approximate.", "A shell's centre is the mean energy of the middle 80% of its filled states, over all its element's atoms, and its marks are the means around their 10% and 90% points. Its count includes its share of the bonds, so a formally empty shell has one too.", "Energies are from the Fermi level, and states are counted down to −12 eV, or −17 for Nb 4d. A shell may have gaps between its marks, so its centre is a mean and needn't be a level. Weight in a distant band can pull a mark far out, and the centre too.", "Densities of states are of both spins, and are converged to about 5%, except beside narrow peaks and in dips. Those at the Fermi level are averaged over about 0.1 eV, so beside a steep edge they take in its tail.", "The rest of the states lies in shells that aren't named, such as most elements' outer s, or in no orbital, as between the atoms. Most metals' empty p shells aren't projected on, so their neighbours' counts and shares take in part of that weight.", "The empty d shell of Ca is projected on for the shares, and not for the counts.", "The d shell of Ca is wide enough to take in part of the neighbours' states, so its weight at the Fermi level can be too high."], "values": {"filled_shells": {"Nb 4d": {"electrons_per_atom": 4.0, "centre_eV": -3.47, "lower_mark_eV": -5.0, "upper_mark_eV": -1.3}, "Ru 4d": {"electrons_per_atom": 7.4, "centre_eV": -2.85, "lower_mark_eV": -4.6, "upper_mark_eV": -1.3}}, "states_at_the_fermi_level_per_eV_per_atom": 0.32, "mean_states_per_eV_per_atom_in_ranges_from_the_fermi_level": {"−1.5 to 0 eV": 0.61, "−0.3 to 0 eV": 0.27, "0 to 0.3 eV": 0.53, "0 to 1.5 eV": 1.11}, "shares_at_the_fermi_level_percent": {"Ru 4d": 51, "Nb 4d": 30, "Ca 3d": 8, "the rest": 11}, "states_at_the_fermi_level_per_eV_per_atom_of_its_element": {"Ca 3d": 0.15, "Nb 4d": 0.29, "Ru 4d": 0.33}}, "structure": {"cell": {"a": 3.185, "c": 10.195}, "sites": [["Ca", "1a", 0, 0, 0], ["Nb", "2g", 0, 0, 0.3385], ["Ru", "1d", 0.5, 0.5, 0.5], ["Ru", "2h", 0.5, 0.5, 0.2073]], "relaxed_in": "r²SCAN", "starting_structure": "a calculated one from the Alexandria database"}, "ground_state": {"method": "r²SCAN", "program": "our DFT code", "energy_above_hull_meV_per_atom": 9, "magnetic_order": "none"}, "notes_on_the_results": {"notes": ["Within 1.5 eV of the Fermi level the density of states, per eV and atom and averaged over about 0.1 eV, is highest (1.80) at +0.50 eV. Within 1.5 eV of the Fermi level it is lowest (0.26) at −0.20 eV."]}, "run_times": {"this_property": ["Our DFT code, r²SCAN single point with density of states, 2 runs (6 atoms, 484 k-points, 3,087-point k-mesh for the density of states): 32 to 38 s each on 4 vCPUs (AMD EPYC).", "Of these, the runs added for the analysis of the shells (methods run: r²SCAN) used 2.5 vCPU-minutes.", "Of these, the runs added for the analysis of the Fermi level (methods run: r²SCAN) used 2.1 vCPU-minutes.", "A calculation may also rest on runs that weren't added for it."]}}